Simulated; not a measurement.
{"formula": "Cu2O3", "space_group": "Fdd2", "property": "point defect", "of": {"defect": "interstitial Cu"}, "method": {"name": "HSE06 supercell at one k-point, with the atoms held where r²SCAN left them after a search in PBEsol, and corrected for its size", "program": "VASP 6.6.1, with our DFT code for the band gap and the permittivities, and pydefect 0.10.1 for the correction"}, "notes": ["Charges from +3 to +1 were calculated, in a supercell of 80 atoms whose images lie 9.6 Å apart. There, at one mean-value k-point, away from Γ, VASP relaxed eight defect structures with PBEsol, and then, with r²SCAN, the best at each charge that the defect held. A relaxation stops, often at its first step in the second functional, once it is predicted to gain under 4 meV more in the first or 8 meV in the second, and that gain is counted. One that runs out of steps may have up to 50 meV left. The size correction (after Kumagai and Oba) uses a static permittivity of 11.3 to 17.8 by axis, from our DFT code's perturbation theory with r²SCAN. That functional gives this crystal a direct gap of only 0.42 eV, so the permittivity is a rough one, from a coarse k-mesh that avoids the points of high symmetry.", "Where Cu has a partly filled d or f shell, its levels are less sure, since its structures and spins come from semilocal functionals, and a hybrid too can misplace such a shell.", "Each charge's spin was chosen at a k-point that splits degenerate levels, and in PBEsol unless another came close there, so a higher one may be the true one. Only its likeliest places were calculated, so a lower one may have been missed. Only the nearest neighbours are listed, so longer bonds may be left out."], "caution": "Some of these results are doubtful; see the notes after them.", "values": {"host_band_gap_eV": 1.54, "stable_charges": null, "transition_levels": [{"charges": "+2/+1", "above_valence_band_eV": null, "below_conduction_band_eV": null}, {"charges": "+1/0", "above_valence_band_eV": null, "below_conduction_band_eV": null}]}, "structure": {"cell": {"a": 9.577, "b": 11.875, "c": 3.446}, "sites": [["Cu", "16b", 0.1165, 0.2031, 0], ["O", "8a", 0, 0, 0.0763], ["O", "16b", 0.018, 0.3318, 0.1223]], "relaxed_in": "r²SCAN", "starting_structure": "a calculated one from the Alexandria database"}, "ground_state": {"method": "r²SCAN", "program": "our DFT code", "energy_above_hull_meV_per_atom": 73, "magnetic_order": "none"}, "notes_on_the_results": {"notes": ["VASP then ran HSE06 on three of the defect's structures and on the perfect cell, with the atoms held. Those are the states that were stable in r²SCAN or might become so, with any other spin that lay lowest in PBEsol but that neither of the two could hold, and the hybrid hasn't tested any other charge. The valence-band top is the perfect cell's highest level, moved by r²SCAN's step from its k-point to the true top, and the gap of 1.5 eV is HSE06's by our DFT code.", "As the Fermi level rises through the gap, the defect's charge seems to go from +2 to +1, then 0. (+2/+1) isn't settled: at a charge of +1, a further electron may well be held like the one before it, but this method can't show by how much. (+1/0) isn't settled: at a charge of +1, a further electron may well be held like the one before it, but this method can't show by how much. It isn't known whether the defect can turn negative.", "Counting from the valence-band top, the study from r²SCAN's energies, in the same gap, has (+3/+2) at 0.53 eV; (+2/+1) not settled; (+1/0) not settled. Not all of that study's levels are settled.", "At a charge of +2, with one unpaired electron and 59% of the atoms' spin on one Cu, it has 4 O at 1.87 to 2.00 Å, and one Cu atom has moved 1.1 Å away from it.", "These further numbers aren't settled. By HSE06's own states, at +3, +2 and +1, (+2/+1) lies 0.14 eV inside the conduction band.", "The remaining notes are on the crystal's structure and ground state.", "In r²SCAN, a gap as narrow as this crystal's is often half the real one, or less."], "on_the_method": {"known_error": "This sort of defect wasn't checked systematically, but donors' levels deeper than 0.1 eV were 0.3 eV from measured ones on average, and anion vacancies' 0.5 eV."}}, "run_times": {"this_property": ["Our DFT code, r²SCAN single point (10 atoms, 160 k-points): 12 s on 4 vCPUs (Intel Xeon).", "Our DFT code, HSE06 single point with band energies (10 atoms, 192 k-points, bands at 3 k-points): 3.2 min on 16 vCPUs (Intel Xeon).", "Our DFT code, r²SCAN single point with band energies (10 atoms, 192 k-points, bands at 4 k-points): 13 s on 4 vCPUs (Intel Xeon).", "Our DFT code, r²SCAN DFPT permittivity and Born charges with their ground state (10 atoms, 81 k-points): 12 min on 4 vCPUs (Intel Xeon).", "Our DFT code, r²SCAN DFPT Γ-point phonons with their ground state (10 atoms, 81 k-points): 15 min on 16 vCPUs (AMD EPYC).", "pydefect, finite-size charge corrections, 13 runs: 2 to 3 s each on 4 vCPUs, summing to 33 s.", "Its runs, timed or not, include those on the perfect crystal, and the semilocal search for the defect's structures."]}}